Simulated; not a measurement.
{"formula": "Sr2Pt2Zn3", "space_group": "C2/m", "property": "relaxed structure and formation energy", "method": {"name": "r²SCAN", "program": "our DFT code", "known_error": "On alloys and other crystals with few anions or none in our tests, it missed measured formation enthalpies by 0.05 eV per atom and volumes by 1.5% on average. Its competing phases and elements may have used any of our builds. Put on one zero, their energies agreed within 0.13 meV per atom in nine of ten, but about one magnetic run in fifty ended in another state."}, "notes": ["A learned potential took the relaxation's first steps, and DFT finished it. No distortion of lower symmetry was looked for, except any that an order of spins or orbitals brings, so the crystal may be unstable against one.", "The values with spin–orbit coupling rest on a further run, with no atom moved. All the others leave it out. In our tests on six compounds, our DFT code and VASP differed by 0.01 eV per atom on average in the coupling's effect on the formation energy.", "The hull is built from a list of measured and predicted phases of these elements, in the same method. Most of those were relaxed by a learned potential and then loosely by DFT, which in a few left the potential's cell as it was.", "In our tests the cohesive energies of 22 transition metals missed by 0.4 eV per atom on average, and a compound carries its elements' errors in proportion.", "The states at the Fermi level are averaged over about 0.1 eV.", "A label such as Zn1 counts that element's sites, in the structure's order.", "The formation energy is relative to fcc Sr (ferromagnetic in r²SCAN, unlike the real metal; the moments lower that metal by about 8 meV per Sr atom), fcc Pt and hcp Zn.", "Our list of phases has no other structure of this formula, so none was compared."], "values": {"formation_energy_eV_per_atom": -0.678, "energy_above_hull_meV_per_atom": 17, "cohesive_energy_eV_per_atom": 3.44, "band_gap_eV": 0.0, "states_at_fermi_level_per_eV_per_atom": 0.4, "unenhanced_sommerfeld_coefficient_mJ_per_K2_per_mol_of_atoms": 0.94, "density_g_per_cm3": 8.34, "volume_Å3_per_atom": 21.66, "magnetic_order": "none", "formation_energy_with_spin_orbit_eV_per_atom": -0.655, "band_gap_with_spin_orbit_eV": 0.0, "states_at_fermi_level_with_spin_orbit_per_eV_per_atom": 0.4, "dimensions_of_bonding": 3, "is_polar": false, "nearest_neighbours_Å": {"Pt–Zn": 2.58, "Sr–Pt": 3.07}, "neighbours": {"Sr": "4 Pt (1 at 3.07, 2 at 3.20 and 1 at 3.30 Å), 8 Zn at 3.20 to 3.58 Å and 3 Sr (1 at 3.75 and 2 at 3.84 Å)", "Pt": "5 Zn (2 at 2.58, 2 at 2.62 and 1 at 2.63 Å), 4 Sr (1 at 3.07, 2 at 3.20 and 1 at 3.30 Å) and 1 Pt at 3.10 Å", "Zn1": "4 Pt at 2.58 Å, 2 Zn at 2.91 Å and 6 Sr (4 at 3.47 and 2 at 3.55 Å) [distorted icosahedron]", "Zn2": "3 Pt (2 at 2.62 and 1 at 2.63 Å), 3 Zn (2 at 2.71 and 1 at 2.91 Å) and 5 Sr (1 at 3.20, 2 at 3.33 and 2 at 3.58 Å)"}, "lowest_mixture_of_other_formulas": [{"formula": "SrPtZn2", "space_group": "Pnma", "share_of_atoms": 0.571, "formation_energy_eV_per_atom": -0.632, "structure_is_by_analogy": true}, {"formula": "SrPtZn", "space_group": "P6_3/mmc", "share_of_atoms": 0.429, "formation_energy_eV_per_atom": -0.778, "structure_is_from": "Alexandria"}], "energy_above_that_mixture_meV_per_atom": 17}, "structure": {"cell": {"a": 11.006, "b": 4.135, "c": 7.491, "beta": 117.19}, "sites": [["Sr", "4i", 0.3624, 0, 0.2336], ["Pt", "4i", 0.3685, 0, 0.7966], ["Zn", "2a", 0, 0, 0], ["Zn", "4i", 0.1607, 0, 0.434]], "relaxed_in": "r²SCAN", "before_relaxation": {"source": "a calculated one from the Alexandria database", "space_group": "C2/m", "cell": {"a": 11.026, "b": 4.181, "c": 7.54, "beta": 116.52}, "sites": [["Sr", "4i", 0.3619, 0, 0.2326], ["Pt", "4i", 0.3672, 0, 0.7962], ["Zn", "2a", 0, 0, 0], ["Zn", "4i", 0.1582, 0, 0.4352]]}}, "notes_on_the_results": {"notes": ["The relaxed crystal is itself among the listed phases, one from Alexandria.", "No lower state came from starting with parallel spins."]}, "run_times": {"relaxation_and_ground_state": ["The learned potential PET-MAD, first guess at the structure, which DFT may not use (7 atoms): 12 s on 4 vCPUs (AMD EPYC).", "Our DFT code, r²SCAN single point, 4 runs (7 atoms): from 7 s (240 k-points, light settings) to 21 s (240 k-points, spin-polarised, light settings) on 4 vCPUs (AMD EPYC), summing to 61 s.", "Our DFT code, r²SCAN single point (7 atoms, 672 k-points): 13 s on 16 vCPUs (AMD EPYC).", "Our DFT code, r²SCAN relaxation (7 atoms, 240 k-points, 5 steps): 12 s on 16 vCPUs (AMD EPYC).", "Our DFT code, r²SCAN single point with band energies (7 atoms, 288 k-points, bands at 386 k-points): 10 s on 16 vCPUs (AMD EPYC).", "Our DFT code, r²SCAN single point with density of states (7 atoms, 108 k-points, 864-point k-mesh for the density of states): 12 s on 16 vCPUs (AMD EPYC).", "Our DFT code, r²SCAN+SOC single point with density of states (7 atoms, 108 k-points, 864-point k-mesh for the density of states): 24 s on 16 vCPUs (AMD EPYC).", "Together these used 24 vCPU-minutes."]}}